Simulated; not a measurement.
{"step": "NH3* + O* → NH2* + OH*", "face": "Rh(111)", "about": "Part of a network of reactions for the thermal atomic layer deposition of Rh on itself. The slab was cut from the crystal at rev-vdW-DF2's lattice (a = 3.811 Å), and is 6.6 Å thick, with its lowest 50% of atoms held. In rev-vdW-DF2's tests of this slab with Cl, CO and an adatom, a finer k-mesh than the energies' moved an energy of adsorption by up to 0.01 eV (0.6%), a wider cell (where the site was the same) by 0.04 eV (2.1%), and more held layers by 0.06 eV (3.0%), where the percentages are of those energies' mean size. The clean slab has no moment in rev-vdW-DF2, but r²SCAN+rVV10 has a magnetic state that is 3 meV an atom lower, which isn't used.", "method": "Plane-wave PAW DFT in our DFT code. rev-vdW-DF2 made the structures and vibrations, from starts that learned potentials proposed, and r²SCAN+rVV10, optB88-vdW and RPBE are single points on those structures. optB88-vdW is close kin to rev-vdW-DF2, so their agreement shows little, and RPBE has no dispersion, so it binds large fragments too weakly. A star marks what is adsorbed. Each fragment is alone in its cell on a clean face, where a film that grows is crowded and rough. Energies are electronic, with no zero-point energy unless they say so. The slab is Rh64, with its lowest 32 atoms held, in a cell of 1.01 nm² by 22.5 Å, with a dipole correction. Its k-mesh is 2×2 shifted for structures and 3×3 shifted for energies, which are extrapolated from a Gaussian smearing of 0.2 eV. Each energy had a search for lower electronic states. rev-vdW-DF2's also tested for a magnet, and the other methods have spin only where it found one. Wavenumbers are with the slab held still, so by the reduced mass the stretch of a bond to one of its atoms is too low, by up to about half where that atom is much the lighter. Reactants and products are each at their lowest found, and apart, from runs that aren't among those timed here. Atoms count as bonded within 1.22 times the sum of their covalent radii plus 0.1 Å, and hollows of different stacking aren't told apart.", "search": "The learned potential PET-MAD began 18 scans and 40 guesses with the bonds half made, and refined the lowest, which it also tried at 24 other places. Another learned potential climbed from 32 copies of the lowest tops. DFT tried 3 of the lowest paths, and a lower one may exist. Moves between sites and conformers are taken to be faster than the step. One calculator jumped between all these structures, which is the likely cause of any warning on its trajectory's energy.", "known_errors": ["Against 15 barriers of small molecules on Ru, Rh, Ir and NiAl, derived from measurements (three are those of functionals that match molecular beams, one of them RPBE), the mean absolute error was 0.41 eV (46% of the mean size) in rev-vdW-DF2, 0.50 (55%) in r²SCAN+rVV10, 0.35 (39%) in optB88-vdW and 0.16 (18%) in RPBE. On average rev-vdW-DF2 put the 7 from the gas 0.56 eV (77%) too low, the 5 splittings on the surface 0.29 eV (31%) too low and the 3 recombinations 0.28 eV (22%) too high. In rev-vdW-DF2, 29 differences between them of over 0.2 eV (0.87 on average) were 58% off, and 86% had the right sign. So rev-vdW-DF2 missed our pass mark (0.2 eV and 25%, with differences under 50% off and 85% right in sign). RPBE met it. Trends between faces are barely tested. No measured case had a halogen, a precursor or a large ligand, or was on Mo or a silicide.", "A random 162 steps were searched again on PET-MAD alone, about three times as hard and from another seed. In rev-vdW-DF2 its top was over 0.1 eV lower (about 14% of a typical barrier) in 24, and that much higher in 11. Only 10 of the lower ones were converged saddles that lead to the products, and those were at most 0.5 eV lower.", "As a test of the program alone, VASP made r²SCAN+rVV10 single points on the same structures for 1099 steps of smaller fragments without spin. Its barriers differed from our DFT code's by a mean 0.004 eV (0.6% of their mean size), and by at most 0.03."], "outcome": "The top is a saddle that was converged on DFT's forces, with a negative curvature along its mode. DFT relaxations from its two sides gave the structures before and after it. Those could stop at 0.05 eV/Å, so either may be a shelf and no true minimum.", "top_above_the_reactants_eV": {"rev-vdW-DF2": 1.04, "r²SCAN+rVV10": 1.04, "optB88-vdW": 1.03, "RPBE": 1.06, "range": "0.03 eV, 3% of their mean size (0.01 eV without RPBE)"}, "reaction_energy_eV": {"rev-vdW-DF2": 0.42, "r²SCAN+rVV10": 0.34, "optB88-vdW": 0.44, "RPBE": 0.59, "range": "0.25 eV, 56% of their mean size (0.10 eV without RPBE)", "signs": "agree"}, "rates": {"about": "By transition-state theory, at kT/h over the highest in free energy of the top and the two sides, with no tunnelling, diffusion or count of equivalent paths. Where two fragments meet, a constant is per site, and is to be multiplied by both coverages. The adsorbate's atoms vibrate harmonically on a rigid slab, with imaginary modes and those under 50 cm⁻¹ raised to that, which understates the entropy of what is loosely bound.", "°C": [200, 300, 400], "forward": {"rev-vdW-DF2_zero_point_change_to_the_top_eV": -0.08, "rev-vdW-DF2_prefactor_over_the_top_at_300_°C_per_s": "2.2e+12", "log10_rate_constant_per_s": {"rev-vdW-DF2": [2.2, 4.0, 5.3], "r²SCAN+rVV10": [2.1, 3.9, 5.2], "optB88-vdW": [2.2, 4.0, 5.3], "RPBE": [1.9, 3.7, 5.0], "range": [0.3, 0.3, 0.3], "range_without_RPBE": [0.1, 0.1, 0.1]}}, "backward": {"rev-vdW-DF2_zero_point_change_to_the_top_eV": -0.03, "rev-vdW-DF2_prefactor_over_the_top_at_300_°C_per_s": "1.2e+13", "log10_rate_constant_per_s": {"rev-vdW-DF2": [6.8, 7.9, 8.7], "r²SCAN+rVV10": [5.9, 7.1, 8.0], "optB88-vdW": [7.1, 8.1, 8.9], "RPBE": [8.3, 9.2, 9.8], "range": [2.4, 2.1, 1.8], "range_without_RPBE": [1.2, 1.0, 0.9]}}}, "in_rev-vdW-DF2": {"apart": {"NH3*": "N to 1 Rh", "O*": "O to 3 Rh", "NH2*": "N to 2 Rh", "OH*": "O to 3 Rh"}, "along_the_path": {"before": {"eV_against_the_top_on_the_structures_mesh": -1.15, "parting_N1–H2_Å": 1.03, "forming_H2–O5_Å": 2.27, "bonded": "N to 1 Rh; O to 3 Rh"}, "top": {"eV_against_the_top_on_the_structures_mesh": 0.0, "parting_N1–H2_Å": 2.11, "forming_H2–O5_Å": 0.99, "bonded": "N to 1 Rh; O to 2 Rh"}, "after": {"eV_against_the_top_on_the_structures_mesh": -0.55, "parting_N1–H2_Å": 3.11, "forming_H2–O5_Å": 0.98, "bonded": "N to 2 Rh; O to 2 Rh"}}, "at_the_top": {"bonds_to_the_slab_Å": {"N1–Rh(s)": [1.99], "O5–Rh(s)": [2.1, 2.1]}, "own_bonds_Å": {"N1–H3": 1.02, "N1–H4": 1.02, "H2–O5": 0.99}, "bader_charge_e": -0.68, "bader_charges_e": {"N1": -1.0, "H2": 0.57, "H3": 0.36, "H4": 0.36, "O5": -0.97}, "work_function_eV": {"clean": 5.43, "with_it": 5.09}, "d_band_centre_of_the_bonded_atoms_when_clean_eV": -1.77, "largest_move_of_a_slab_atom_Å": 0.07, "wavenumbers_cm-1": "164i 98 169 252 338 416 431 508 698 842 856 1459 3293 3339 3450", "structure_Å": "N1 0.00 0.00 1.96; H2 0.25 -2.09 2.10; H3 0.68 0.61 2.42; H4 -0.93 0.14 2.36; O5 0.26 -2.99 1.68; Rh(s) 0.25 -0.48 0.05; Rh(s) 1.61 -2.85 0.07; Rh(s) -1.07 -2.86 0.07"}}, "notes_on_the_results": {"doubts": ["The minimum just before the top, with the reactants side by side, lies 0.11 eV below them apart, so the barrier from there is that much higher."]}, "run_times": ["a search for a fragment's poses with the learned potential PET-MAD (68 atoms): 59 s on 16 vCPUs (AMD EPYC).", "a search for a step's saddles with the learned potential PET-MAD (69 atoms): 480 s on 16 vCPUs (AMD EPYC).", "rev-vdW-DF2 search for a saddle and its ends in our DFT code, with the learned potential PET-MAD choosing the steps, 2 runs (69 atoms): 378 to 512 s each on 16 vCPUs (AMD EPYC).", "rev-vdW-DF2 relaxation of a slab in our DFT code (64 atoms): 27 s on 16 vCPUs (AMD EPYC).", "rev-vdW-DF2 single point on a slab in our DFT code, with a search for lower electronic states, 3 runs (64 to 69 atoms): 21 to 254 s each on 16 vCPUs (AMD EPYC).", "r²SCAN+rVV10 single point on a slab in our DFT code, with a search for lower electronic states, 2 runs (64 to 69 atoms): 103 to 125 s each on 16 vCPUs (AMD EPYC).", "optB88-vdW single point on a slab in our DFT code, with a search for lower electronic states, 2 runs (64 to 69 atoms): 41 to 43 s each on 16 vCPUs (AMD EPYC).", "RPBE single point on a slab in our DFT code, with a search for lower electronic states, 2 runs (64 to 69 atoms): 26 to 37 s each on 16 vCPUs (AMD EPYC).", "searches for saddles and their ends with a learned potential, and not DFT (69 atoms): 23 s on one shared H100.", "rev-vdW-DF2 force constants of an adsorbate by finite differences in our DFT code (69 atoms): 333 s on 16 vCPUs (AMD EPYC)."]}